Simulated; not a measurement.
{"formula": "MgCoRuGe", "space_group": "F-43m", "property": "magnetic ground state among collinear orders", "method": {"name": "r²SCAN", "program": "dft", "known_error": "On metals of V to Ni other than oxides and halides in our tests, it told rightly whether a magnet has a net moment or is an antiferromagnet in 82 of 96, made strong magnets' net moments 14% too large on average, and gave moments to 13 of 22 that have no magnetic order. Its competing phases and elements may have used any of our builds. Put on one zero, their energies agreed within 0.13 meV per atom in nine of ten, but about one magnetic run in fifty ended in another state."}, "notes": ["The moments are spins alone, and a site's is that within a sphere whose radius is about 0.4 of its atom's shortest bond.", "r²SCAN puts the magnetic metals Cr, Fe and Co too low in energy beside many of their compounds, so one that has been made can seem unstable, most of all where that element is among its competing phases.", "Plain r²SCAN's moments in the antiferromagnetic metals that we tested were about right where the measured ones are large, but 1 to 2 μB too high where those are about 2 μB or less. Plain r²SCAN also gives moments, small or large, to many metals that have no magnetic order."], "caution": "Some of these results are doubtful; see the notes after them.", "values": {"magnetic_order": "antiferromagnetic", "kind_of_order_is_decided_in_this_method": true, "net_moment_μB_per_formula_unit": 0.0, "site_moments_μB": {"Co": [0.97, -0.97]}, "list_of_orders": [{"order": "the ground state's order (spins opposed in half of the Co–Co pairs at 4.18 Å)", "energy_meV_per_magnetic_atom": -32}, {"order": "no moments", "energy_meV_per_magnetic_atom": 0}]}, "structure": {"cell": {"a": 5.942}, "sites": [["Mg", "4a", 0, 0, 0], ["Co", "4c", 0.25, 0.25, 0.25], ["Ru", "4d", 0.75, 0.75, 0.75], ["Ge", "4b", 0.5, 0.5, 0.5]], "relaxed_in": "r²SCAN", "starting_structure": "a calculated one from the Open Quantum Materials Database"}, "ground_state": {"method": "r²SCAN", "program": "dft", "energy_above_hull_meV_per_atom": 166}, "notes_on_the_results": {"notes": ["By their coarse meshes of k-points, the list's energies can be several meV off.", "Spins are opposed in half of the Co–Co pairs at 4.20 Å and in all at 5.94 Å. The spins form alternating (111) layers, 3.4 Å apart. Only some starts reach its moments, and DFT often gives such a metal moments that the real one lacks, so this one's may not be real.", "This is the lowest state found from six collinear starts. The list's distances and energies, per Co, are from rougher runs with fewer k-points, on the structure relaxed from parallel spins. With the two compared states relaxed and with the full k-points, this state lies 45 meV per Co below the state without moments."]}}